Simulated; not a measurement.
{"formula": "Sr3CaSe4", "space_group": "P4/mmm", "property": "dielectric response", "method": {"name": "r²SCAN perturbation theory for the field, and r²SCAN+rVV10 finite displacements for the vibrations, at 0 K", "program": "dft", "known_error": "In our tests against measurements, in r²SCAN, electronic permittivities of main-group and closed-shell compounds were typically 4% too high (65 crystals), and static ones under 20 were 4% off (85, mostly measured at room temperature)."}, "notes": ["The indices and the reflectance, at normal incidence, hold well below the gap and above the vibrations, and the polarisability is by Clausius and Mossotti's relation. A single permittivity is a mean over directions, and the single index and the reflectance follow from the mean electronic permittivity. The principal indices are listed lowest first, and the birefringence is their spread.", "Tensors have x along a and y in the plane of a and b, and a Born tensor is that of the atom at its site's listed position, with a row for each direction of the field. An element's sites are numbered in the structure's order.", "The listed frequencies are harmonic, at Γ and transverse, with each degenerate set given once. Stability away from Γ wasn't calculated.", "The remaining notes are on the crystal's structure and ground state.", "The gap in r²SCAN+rVV10 is typically 20 to 30% too narrow, by our tests."], "structure": {"cell": {"a": 4.364, "c": 12.317}, "sites": [["Sr", "1a", 0, 0, 0], ["Sr", "2h", 0.5, 0.5, 0.2532], ["Ca", "1b", 0, 0, 0.5], ["Se", "1c", 0.5, 0.5, 0], ["Se", "1d", 0.5, 0.5, 0.5], ["Se", "2g", 0, 0, 0.2561]], "relaxed_in": "r²SCAN+rVV10", "starting_structure": "a calculated one from the Open Quantum Materials Database"}, "values": {"static_permittivity": 10.9, "electronic_permittivity": 4.81, "ionic_permittivity": 6.09, "refractive_index": 2.19, "principal_refractive_indices": [2.193, 2.193, 2.195], "birefringence": 0.002, "reflectance_below_the_gap": 0.14, "electronic_polarisability_Å3_per_formula_unit": 31.3, "static_permittivity_tensor": [[11.1, 0, 0], [0, 11.1, 0], [0, 0, 10.6]], "electronic_permittivity_tensor": [[4.81, 0, 0], [0, 4.81, 0], [0, 0, 4.82]], "born_charges_e": [{"site": "Sr1", "mean": 2.37, "tensor": [[2.36, 0, 0], [0, 2.36, 0], [0, 0, 2.39]]}, {"site": "Sr2", "mean": 2.33}, {"site": "Ca", "mean": 2.37, "tensor": [[2.37, 0, 0], [0, 2.37, 0], [0, 0, 2.36]]}, {"site": "Se1", "mean": -2.36, "tensor": [[-2.36, 0, 0], [0, -2.36, 0], [0, 0, -2.34]]}, {"site": "Se2", "mean": -2.35, "tensor": [[-2.39, 0, 0], [0, -2.39, 0], [0, 0, -2.28]]}, {"site": "Se3", "mean": -2.34, "tensor": [[-2.31, 0, 0], [0, -2.31, 0], [0, 0, -2.39]]}], "infrared_active_frequencies_cm-1": [55, 74, 109, 122, 135, 141, 153, 156, 170, 200], "permittivity_that_each_adds": [0.02, 0.14, 0.02, 0.21, 1.9, 1.39, 1.9, 0.21, 0.08, 0.24], "other_optical_frequencies_cm-1": [51, 114, 155, 167], "highest_polar_longitudinal_frequency_cm-1": 234}, "ground_state": {"method": "r²SCAN+rVV10", "program": "dft", "energy_above_hull_meV_per_atom": 16, "magnetic_order": "none"}, "notes_on_the_results": {"notes": ["Of the 6.09 that the ions add to the mean permittivity, 1.90 comes from the vibration at 153 cm⁻¹ (kinetic energy 53% Se and 47% Sr), 1.90 from that at 135 cm⁻¹ (75% Ca and 25% Se) and 1.39 from that at 141 cm⁻¹ (62% Se, 27% Sr and 11% Ca). The lowest vibration that adds 0.1 or more is at 74 cm⁻¹ (61% Se, 29% Sr and 10% Ca), and adds 0.14. The polar vibrations' mean frequency, weighted by what each adds and taken over inverse squares, is 139 cm⁻¹.", "The lowest optical vibration's kinetic energy is 55% Sr and 45% Se, and the highest one's 63% Ca and 32% Se.", "The structure's symmetry forbids piezoelectricity."]}, "run_times": {"this_property": ["r²SCAN+rVV10 finite-difference Γ-point phonons with their ground state (8 atoms, 72 k-points): 43 s on 16 vCPUs (Intel Xeon).", "r²SCAN DFPT permittivity and Born charges with their ground state (8 atoms, 72 k-points, further k-points of its own for the field's response): 26 s on 16 vCPUs (Intel Xeon).", "Together these used 18 vCPU-minutes."]}}